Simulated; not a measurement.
{"formula": "TiFeRuSi", "space_group": "F-43m", "property": "point defect", "of": {"defect": "Sb on Si's site"}, "method": {"name": "r²SCAN supercell at one k-point, searched from several starting structures in PBEsol, corrected for its size, and set against HSE06's band edges", "program": "VASP 6.6.1, with our DFT code for the band edges and the permittivity, and pydefect 0.10.1 for the correction"}, "notes": ["Charges from +1 to −1 were calculated, in a supercell of 64 atoms whose images lie 10.1 Å apart. There, at one mean-value k-point, away from Γ, VASP relaxed eight defect structures with PBEsol, and then, with r²SCAN, the best at each charge that the defect held. A relaxation stops, often at its first step in the second functional, once it is predicted to gain under 4 meV more in the first or 8 meV in the second, and that gain is counted. One that runs out of steps may have up to 50 meV left. The size correction (after Kumagai and Oba) uses a static permittivity of 52.", "Only the nearest neighbours are listed, so longer bonds may be left out. HSE06 may make the gap of a non-magnetic compound of Fe far too wide, as it does pyrite's by over 1 eV, so levels may lie nearer one edge or both than is given. The edges' error also passes into the formation energies of charged states, and of those with a shallow or localised carrier.", "The remaining notes are on the crystal's structure and ground state.", "r²SCAN puts the magnetic metals Cr, Fe and Co too low in energy beside many of their compounds, so one that has been made can seem unstable, most of all where that element is among its competing phases.", "In an intermetallic compound, boride, carbide or silicide of a transition metal, the gap in r²SCAN can be too wide as well as too narrow."], "caution": "Some of these results are doubtful; see the notes after them.", "values": {"host_band_gap_eV": 1.37, "stable_charges": [1, 0], "transition_levels": [{"charges": "+1/0", "above_valence_band_eV": 1.37, "below_conduction_band_eV": 0.0, "kind": "shallow donor"}], "formation_energy_with_fermi_level_at_valence_band_top_eV": {"+1": 0.77, "0": 2.14}, "formation_energy_with_fermi_level_in_mid_gap_eV": 1.46, "growth_for_these_energies": {"favours_the_defect": "most", "chemical_potentials_from_elements_at_0_K_eV": {"Sb": -0.32, "Si": -1.29}, "in_equilibrium_with": ["the phases into which the crystal would decompose, in its place", "elemental Fe", "solid Fe₂TiSi from the Materials Project", "solid TiSb from the Materials Project"]}}, "structure": {"cell": {"a": 5.821}, "sites": [["Ti", "4a", 0, 0, 0], ["Fe", "4c", 0.25, 0.25, 0.25], ["Ru", "4d", 0.75, 0.75, 0.75], ["Si", "4b", 0.5, 0.5, 0.5]], "relaxed_in": "r²SCAN", "starting_structure": "a calculated one from the Open Quantum Materials Database"}, "ground_state": {"method": "r²SCAN", "program": "our DFT code", "energy_above_hull_meV_per_atom": 39, "magnetic_order": "none"}, "notes_on_the_results": {"notes": ["Aligned by the mean electrostatic potential, HSE06's valence-band top lies 0.40 eV below r²SCAN's, and its conduction-band bottom 0.37 eV above r²SCAN's, whose gap is 0.61 eV with the supercell's settings. Unless it is said below, a deep level stays put while those edges move, so its depth changes by that edge's shift.", "The level (+1/0) is shallow: no deeper state of its electron was found by a search that began in PBEsol, and a hydrogen-like model with a calculated band mass of 0.6 free-electron masses binds it by under 0.01 eV.", "At a charge of +1, it has 4 Fe at 2.57 Å, 4 Ru at 2.59 Å and 6 Ti at 2.95 Å, where Si had 4 Fe at 2.52 Å, 4 Ru at 2.52 Å and 6 Ti at 2.91 Å.", "These energies put the crystal 39 meV per atom above its competing phases of other formulas, so it is taken as level with them, which narrows the chemical potentials' range or fixes them.", "This method can miss carriers that trap themselves on low-spin Co in its oxides, so it may miss one on Fe and Ru here, and a shallow level may in truth be deep. At a charge of −1 the extra electrons spread widely from each of the search's usual starting structures that settled in PBEsol, whose conduction band lies too low. So three distorted starting structures were relaxed again at a k-point where that band lies 0.20 eV higher. None gave a settled structure with those electrons localised in the gap. A DX centre isn't ruled out."], "on_the_method": {"known_error": "Twenty donors' levels were 0.15 eV from measured ones on average, but the seven deeper than 0.1 eV were 0.4 off and the worst 1.4; formation energies were 0.5 eV off for Schottky and Frenkel pairs, nearly all in halides, and a like calculation of neutral oxygen vacancies was 0.8 eV off."}}, "run_times": {"this_property": ["Our DFT code, r²SCAN single point (4 atoms, 6×6×6 k-mesh): 5 s on 4 vCPUs (AMD EPYC).", "Our DFT code, HSE06 single point with band energies (4 atoms, 7×7×7 k-mesh, bands at 2 k-points): 20 s on 16 vCPUs (AMD EPYC).", "Our DFT code, r²SCAN single point with band energies (4 atoms, 7×7×7 k-mesh, bands at 4 k-points): 5 s on 4 vCPUs (AMD EPYC).", "Our DFT code, r²SCAN DFPT Γ-point phonons, permittivity and Born charges with their ground state (4 atoms, 9×9×9 k-mesh, further k-points of its own for the field's response): 31 s on 4 vCPUs (AMD EPYC).", "pydefect, finite-size charge corrections, 7 runs: 2 to 3 s each on 4 vCPUs (AMD EPYC), summing to 16 s.", "Its runs, timed or not, include those on the perfect crystal, and any on an element, but not those behind its hull of competing phases."]}}